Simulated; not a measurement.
{"formula": "Ti3Rh4Zn", "space_group": "R-3m", "property": "electric field gradients and quadrupole couplings", "method": {"name": "r²SCAN", "program": "dft", "known_error": "In our tests on 74 crystals, 83 quadrupole couplings of various elements lay typically 10% from the measured ones, and within 25% four times in five, though small ones can be far off."}, "notes": ["The gradients are for atoms at rest. Vzz is the tensor's principal value of largest size. A coupling is the size of eQVzz/h, for the isotope's tabulated quadrupole moment Q (Stone, IAEA, INDC(NDS)-0833, 2021). A site's number counts its element's sites in the structure's order."], "structure": {"cell": {"a": 4.327, "c": 21.258}, "sites": [["Ti", "3a", 0, 0, 0], ["Ti", "6c", 0, 0, 0.2451], ["Rh", "6c", 0, 0, 0.1216], ["Rh", "6c", 0, 0, 0.3719], ["Zn", "3b", 0, 0, 0.5]], "relaxed_in": "r²SCAN", "starting_structure": "a guess, made by putting other elements into a known structure and scaling its cell"}, "values": {"sites": {"Ti1": {"Vzz_1e21_V_per_m2": -0.05, "asymmetry": 0.0, "isotope": "49Ti", "quadrupole_coupling_size_MHz": 0.316, "highest_NQR_line_MHz": 0.068}, "Ti2": {"Vzz_1e21_V_per_m2": 0.17, "asymmetry": 0.0, "isotope": "49Ti", "quadrupole_coupling_size_MHz": 1.0, "highest_NQR_line_MHz": 0.215}, "Rh1": {"Vzz_1e21_V_per_m2": 3.18, "asymmetry": 0.0}, "Rh2": {"Vzz_1e21_V_per_m2": -1.86, "asymmetry": 0.0}, "Zn": {"Vzz_1e21_V_per_m2": 0.46, "asymmetry": 0.0, "Vzz_axis": "along c (towards a neighbouring Rh)", "isotope": "67Zn", "quadrupole_coupling_size_MHz": 1.36, "highest_NQR_line_MHz": 0.409}}}, "ground_state": {"method": "r²SCAN", "program": "dft", "energy_above_hull_meV_per_atom": 27, "magnetic_order": "none"}, "notes_on_the_results": {"notes": ["At Ti1, Ti2, Rh1 and Rh2, a coarser mesh of k-points may change the gradient by up to a quarter, or by 0.04 × 10²¹ V/m² where it is small."]}, "run_times": {"this_property": ["r²SCAN single point with electric field gradients (8 atoms, 4,000 k-points): 20 s on 16 vCPUs (AMD EPYC).", "r²SCAN single point with electric field gradients (8 atoms, 1,728 k-points): 35 s on 4 vCPUs (Intel Xeon).", "Together these used 7.7 vCPU-minutes."]}}